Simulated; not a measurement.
{"material": "amorphous Dy₀.₆Ba₀.₄O₁.₃ on 4H-SiC", "family": "amorphous insulators on GaN and silicon carbide", "design": {"channel": "4H-SiC", "host": "Dy", "guest": "Ba", "share": 0.4, "nitrogen": 0}, "what": "one periodic stack of amorphous Dy₀.₆Ba₀.₄O₁.₃ and 4H-SiC(0001), with two interfaces", "formula": "Ba16Dy24C120H24O64Si120", "method": "Quenched from the melt with the learned potential PET-MAD, and partly relaxed in r²SCAN (our DFT code) with the channel's inner planes held. The barriers use this stack's line-up, HSE06 edges for the channel, and dielectric-dependent PBE0 edges for the vibrating glass. The channel is two mirrored halves, whose backs are capped with hydrogen and face each other across a gap.", "check_against_measurements": {"summary": "Barriers for holes were compared with 18 photoemission values from three groups, mostly of simple oxides on GaN. A change of insulator within one group's values was 0.63 eV off, against 1.03 eV for predicting no change, but among the metal oxides alone it was hardly better than predicting no change. Barriers for electrons failed the same check (1.6 eV off, no better than no change), and oxynitrides, the interface's own dipole and the other properties are unchecked.", "properties": {"barrier for holes": {"bar": "missed, with an error in a change of 0.63 eV, where 0.5 was allowed and predicting no change gives 1.03", "least_change_taken_as_resolved": "0.65 eV"}}, "failed": {"barrier for electrons": "an error in a change of 1.63 eV, against a bar of 0.50 and 1.60 for predicting no change"}}, "known_limit": "Against 12 measured cases on GaN and SiC, ten of this method's conduction edges were within about 0.8 eV, as often high as low. MgO's was about 3 eV too low, and that of an oxide of Al and Ti 1.5 eV too high. So a change in the barrier for electrons between insulators was no better than predicting none. Where our DFT code holds a lanthanide's 4f shell in the core, it uses pslibrary's PAW files with an added f projector. That projector was set by agreement with VASP, so a repeat in VASP isn't wholly independent.", "caveats": ["The learned potential treated Dy as Y. DFT has Dy with its 4f shell in the core, so the edges leave out any 4f levels.", "By our own rule, a cell is partly crystallised if its cations' strongest Bragg peak is over half a perfect crystal's. Glassy ones have 0.15 to 0.4 of it, and some lie between.", "The hybrid's gaps of these glasses can miss those of real films by about 2 eV either way. Silica's is 9.9 eV against a measured 8.9 (Afanas'ev and Stesmans, 2000), and MgO's barriers on GaN are 2.3 eV for holes and 0.1 for electrons, against a measured 1.2 and 2.8 (Supardan and colleagues, 2019)."], "quench_ps": 13.8, "partly_crystallised": false, "strongest_bragg_peak_of_the_cations": 0.223, "barriers_ev": {"electrons": -0.832, "holes": 2.517}, "r2scan_gap_at_one_k_point_ev": 1.234, "largest_force_left_ev_angstrom": 0.114, "structure_from_learned_potential": {"lattice_angstrom": [[9.228, 5.328, 0.0], [-9.228, 5.328, 0.0], [0.0, 0.0, 50.063]], "sites_fractional": [["Si", 0.9953, 0.4986, 0.5478], ["Si", 0.1684, 0.8383, 0.548], ["Si", 0.999, 0.0017, 0.5493], ["Si", 0.1641, 0.3349, 0.5489], ["Si", 0.3373, 0.6678, 0.5467], ["Si", 0.337, 0.1718, 0.5482], ["Si", 0.5053, 0.5024, 0.5478], ["Si", 0.666, 0.8349, 0.5479], ["Si", 0.501, 0.0021, 0.5463], ["Si", 0.6694, 0.3381, 0.546], ["Si", 0.8356, 0.6739, 0.5476], ["Si", 0.8283, 0.1649, 0.549], ["C", 0.1668, 0.6673, 0.536], ["C", 0.3339, 0.0032, 0.535], ["C", 0.167, 0.169, 0.5365], ["C", 0.3341, 0.4992, 0.5354], ["C", 0.5009, 0.835, 0.5344], ["C", 0.5014, 0.3356, 0.5344], ["C", 0.668, 0.6701, 0.5348], ["C", 0.833, 0.001, 0.5356], ["C", 0.6668, 0.1691, 0.5344], ["C", 0.8351, 0.5058, 0.5345], ["C", 0.0025, 0.8379, 0.5352], ["C", 0.9974, 0.333, 0.5358], ["Si", 0.1664, 0.6666, 0.4976], ["Si", 0.3331, 0.0007, 0.4973], ["Si", 0.1665, 0.167, 0.4979], ["Si", 0.3332, 0.4994, 0.4975], ["Si", 0.5004, 0.8335, 0.4969], ["Si", 0.4998, 0.3335, 0.497], ["Si", 0.6669, 0.6673, 0.4972], ["Si", 0.8334, 0.0002, 0.4977], ["Si", 0.6669, 0.1669, 0.497], ["Si", 0.8339, 0.5013, 0.497], ["Si", 0.0004, 0.8344, 0.4975], ["Si", 0.9994, 0.333, 0.4977], ["C", 0.1667, 0.5, 0.4846], ["C", 0.3333, 0.8333, 0.4846], ["C", 0.1667, 1.0, 0.4846], ["C", 0.3333, 0.3333, 0.4846], ["C", 0.5, 0.6667, 0.4846], ["C", 0.5, 0.1667, 0.4846], ["C", 0.6667, 0.5, 0.4846], ["C", 0.8333, 0.8333, 0.4846], ["C", 0.6667, 1.0, 0.4846], ["C", 0.8333, 0.3333, 0.4846], ["C", 0.0, 0.6667, 0.4846], ["C", 0.0, 0.1667, 0.4846], ["Si", 0.1667, 0.5, 0.4468], ["Si", 0.3333, 0.8333, 0.4468], ["Si", 0.1667, 1.0, 0.4468], ["Si", 0.3333, 0.3333, 0.4468], ["Si", 0.5, 0.6667, 0.4468], ["Si", 0.5, 0.1667, 0.4468], ["Si", 0.6667, 0.5, 0.4468], ["Si", 0.8333, 0.8333, 0.4468], ["Si", 0.6667, 1.0, 0.4468], ["Si", 0.8333, 0.3333, 0.4468], ["Si", 0.0, 0.6667, 0.4468], ["Si", 0.0, 0.1667, 0.4468], ["C", 0.1667, 0.6667, 0.4342], ["C", 0.3333, 0.0, 0.4342], ["C", 0.1667, 0.1667, 0.4342], ["C", 0.3333, 0.5, 0.4342], ["C", 0.5, 0.8333, 0.4342], ["C", 0.5, 0.3333, 0.4342], ["C", 0.6667, 0.6667, 0.4342], ["C", 0.8333, 0.0, 0.4342], ["C", 0.6667, 0.1667, 0.4342], ["C", 0.8333, 0.5, 0.4342], ["C", 0.0, 0.8333, 0.4342], ["C", 0.0, 0.3333, 0.4342], ["Si", 0.1667, 0.6667, 0.3965], ["Si", 0.3333, 0.0, 0.3965], ["Si", 0.1667, 0.1667, 0.3965], ["Si", 0.3333, 0.5, 0.3965], ["Si", 0.5, 0.8333, 0.3965], ["Si", 0.5, 0.3333, 0.3965], ["Si", 0.6667, 0.6667, 0.3965], ["Si", 0.8333, 0.0, 0.3965], ["Si", 0.6667, 0.1667, 0.3965], ["Si", 0.8333, 0.5, 0.3965], ["Si", 0.0, 0.8333, 0.3965], ["Si", 0.0, 0.3333, 0.3965], ["C", 1.0, 0.5, 0.384], ["C", 0.1667, 0.8333, 0.384], ["C", 0.0, 0.0, 0.384], ["C", 0.1667, 0.3333, 0.384], ["C", 0.3333, 0.6667, 0.384], ["C", 0.3333, 0.1667, 0.384], ["C", 0.5, 0.5, 0.384], ["C", 0.6667, 0.8333, 0.384], ["C", 0.5, 1.0, 0.384], ["C", 0.6667, 0.3333, 0.384], ["C", 0.8333, 0.6667, 0.384], ["C", 0.8333, 0.1667, 0.384], ["Si", 1.0, 0.5, 0.3462], ["Si", 0.1667, 0.8333, 0.3462], ["Si", 0.0, 0.0, 0.3462], ["Si", 0.1667, 0.3333, 0.3462], ["Si", 0.3333, 0.6667, 0.3462], ["Si", 0.3333, 0.1667, 0.3462], ["Si", 0.5, 0.5, 0.3462], ["Si", 0.6667, 0.8333, 0.3462], ["Si", 0.5, 1.0, 0.3462], ["Si", 0.6667, 0.3333, 0.3462], ["Si", 0.8333, 0.6667, 0.3462], ["Si", 0.8333, 0.1667, 0.3462], ["C", 0.1667, 0.6667, 0.3336], ["C", 0.3333, 0.0, 0.3336], ["C", 0.1667, 0.1667, 0.3336], ["C", 0.3333, 0.5, 0.3336], ["C", 0.5, 0.8333, 0.3336], ["C", 0.5, 0.3333, 0.3336], ["C", 0.6667, 0.6667, 0.3336], ["C", 0.8333, 0.0, 0.3336], ["C", 0.6667, 0.1667, 0.3336], ["C", 0.8333, 0.5, 0.3336], ["C", 0.0, 0.8333, 0.3336], ["C", 0.0, 0.3333, 0.3336], ["H", 0.1667, 0.6667, 0.3122], ["H", 0.3333, 0.0, 0.3122], ["H", 0.1667, 0.1667, 0.3122], ["H", 0.3333, 0.5, 0.3122], ["H", 0.5, 0.8333, 0.3122], ["H", 0.5, 0.3333, 0.3122], ["H", 0.6667, 0.6667, 0.3122], ["H", 0.8333, 0.0, 0.3122], ["H", 0.6667, 0.1667, 0.3122], ["H", 0.8333, 0.5, 0.3122], ["H", 0.0, 0.8333, 0.3122], ["H", 0.0, 0.3333, 0.3122], ["Si", 0.0003, 0.512, 0.9987], ["Si", 0.1765, 0.8384, 0.0005], ["Si", 0.0007, 0.0005, 0.9991], ["Si", 0.1665, 0.3322, 0.999], ["Si", 0.3341, 0.6637, 0.9991], ["Si", 0.3356, 0.1669, 0.0014], ["Si", 0.4937, 0.4931, 0.0002], ["Si", 0.666, 0.8371, 0.999], ["Si", 0.5032, 0.0049, 0.0009], ["Si", 0.6697, 0.3393, 0.9997], ["Si", 0.8295, 0.6671, 0.9985], ["Si", 0.8349, 0.1748, 0.9984], ["C", 0.171, 0.6698, 0.0124], ["C", 0.3369, 0.0026, 0.0139], ["C", 0.166, 0.1658, 0.0125], ["C", 0.3313, 0.4983, 0.0126], ["C", 0.5, 0.8342, 0.0119], ["C", 0.5011, 0.3334, 0.0134], ["C", 0.6638, 0.6678, 0.0113], ["C", 0.8342, 0.0035, 0.0112], ["C", 0.6694, 0.1713, 0.0125], ["C", 0.8333, 0.5055, 0.0125], ["C", 0.0015, 0.833, 0.011], ["C", 0.0016, 0.3403, 0.011], ["Si", 0.1675, 0.6668, 0.0501], ["Si", 0.3339, 0.0003, 0.0509], ["Si", 0.1662, 0.1665, 0.0501], ["Si", 0.3326, 0.4996, 0.0501], ["Si", 0.5, 0.8331, 0.05], ["Si", 0.5004, 0.3334, 0.0505], ["Si", 0.6663, 0.6669, 0.0497], ["Si", 0.8334, 0.0008, 0.0496], ["Si", 0.6675, 0.1678, 0.0501], ["Si", 0.8334, 0.5011, 0.0501], ["Si", 0.0001, 0.8329, 0.0497], ["Si", 0.0002, 0.3348, 0.0494], ["C", 0.1667, 0.5, 0.0628], ["C", 0.3333, 0.8333, 0.0628], ["C", 0.1667, 1.0, 0.0628], ["C", 0.3333, 0.3333, 0.0628], ["C", 0.5, 0.6667, 0.0628], ["C", 0.5, 0.1667, 0.0628], ["C", 0.6667, 0.5, 0.0628], ["C", 0.8333, 0.8333, 0.0628], ["C", 0.6667, 1.0, 0.0628], ["C", 0.8333, 0.3333, 0.0628], ["C", 0.0, 0.6667, 0.0628], ["C", 0.0, 0.1667, 0.0628], ["Si", 0.1667, 0.5, 0.1006], ["Si", 0.3333, 0.8333, 0.1006], ["Si", 0.1667, 1.0, 0.1006], ["Si", 0.3333, 0.3333, 0.1006], ["Si", 0.5, 0.6667, 0.1006], ["Si", 0.5, 0.1667, 0.1006], ["Si", 0.6667, 0.5, 0.1006], ["Si", 0.8333, 0.8333, 0.1006], ["Si", 0.6667, 1.0, 0.1006], ["Si", 0.8333, 0.3333, 0.1006], ["Si", 0.0, 0.6667, 0.1006], ["Si", 0.0, 0.1667, 0.1006], ["C", 0.1667, 0.6667, 0.1132], ["C", 0.3333, 0.0, 0.1132], ["C", 0.1667, 0.1667, 0.1132], ["C", 0.3333, 0.5, 0.1132], ["C", 0.5, 0.8333, 0.1132], ["C", 0.5, 0.3333, 0.1132], ["C", 0.6667, 0.6667, 0.1132], ["C", 0.8333, 0.0, 0.1132], ["C", 0.6667, 0.1667, 0.1132], ["C", 0.8333, 0.5, 0.1132], ["C", 0.0, 0.8333, 0.1132], ["C", 0.0, 0.3333, 0.1132], ["Si", 0.1667, 0.6667, 0.1509], ["Si", 0.3333, 0.0, 0.1509], ["Si", 0.1667, 0.1667, 0.1509], ["Si", 0.3333, 0.5, 0.1509], ["Si", 0.5, 0.8333, 0.1509], ["Si", 0.5, 0.3333, 0.1509], ["Si", 0.6667, 0.6667, 0.1509], ["Si", 0.8333, 0.0, 0.1509], ["Si", 0.6667, 0.1667, 0.1509], ["Si", 0.8333, 0.5, 0.1509], ["Si", 0.0, 0.8333, 0.1509], ["Si", 0.0, 0.3333, 0.1509], ["C", 1.0, 0.5, 0.1633], ["C", 0.1667, 0.8333, 0.1633], ["C", 0.0, 0.0, 0.1633], ["C", 0.1667, 0.3333, 0.1633], ["C", 0.3333, 0.6667, 0.1633], ["C", 0.3333, 0.1667, 0.1633], ["C", 0.5, 0.5, 0.1633], ["C", 0.6667, 0.8333, 0.1633], ["C", 0.5, 1.0, 0.1633], ["C", 0.6667, 0.3333, 0.1633], ["C", 0.8333, 0.6667, 0.1633], ["C", 0.8333, 0.1667, 0.1633], ["Si", 1.0, 0.5, 0.2012], ["Si", 0.1667, 0.8333, 0.2012], ["Si", 0.0, 0.0, 0.2012], ["Si", 0.1667, 0.3333, 0.2012], ["Si", 0.3333, 0.6667, 0.2012], ["Si", 0.3333, 0.1667, 0.2012], ["Si", 0.5, 0.5, 0.2012], ["Si", 0.6667, 0.8333, 0.2012], ["Si", 0.5, 1.0, 0.2012], ["Si", 0.6667, 0.3333, 0.2012], ["Si", 0.8333, 0.6667, 0.2012], ["Si", 0.8333, 0.1667, 0.2012], ["C", 0.1667, 0.6667, 0.2138], ["C", 0.3333, 0.0, 0.2138], ["C", 0.1667, 0.1667, 0.2138], ["C", 0.3333, 0.5, 0.2138], ["C", 0.5, 0.8333, 0.2138], ["C", 0.5, 0.3333, 0.2138], ["C", 0.6667, 0.6667, 0.2138], ["C", 0.8333, 0.0, 0.2138], ["C", 0.6667, 0.1667, 0.2138], ["C", 0.8333, 0.5, 0.2138], ["C", 0.0, 0.8333, 0.2138], ["C", 0.0, 0.3333, 0.2138], ["H", 0.1667, 0.6667, 0.2351], ["H", 0.3333, 0.0, 0.2351], ["H", 0.1667, 0.1667, 0.2351], ["H", 0.3333, 0.5, 0.2351], ["H", 0.5, 0.8333, 0.2351], ["H", 0.5, 0.3333, 0.2351], ["H", 0.6667, 0.6667, 0.2351], ["H", 0.8333, 0.0, 0.2351], ["H", 0.6667, 0.1667, 0.2351], ["H", 0.8333, 0.5, 0.2351], ["H", 0.0, 0.8333, 0.2351], ["H", 0.0, 0.3333, 0.2351], ["O", 0.7873, 0.1515, 0.7438], ["Dy", 0.8145, 0.8418, 0.6102], ["Dy", 0.3706, 0.8337, 0.9407], ["O", 0.1753, 0.7323, 0.9161], ["Ba", 0.0344, 0.9254, 0.7239], ["Ba", 0.5557, 0.4668, 0.739], ["O", 0.345, 0.4149, 0.705], ["Ba", 0.0503, 0.2321, 0.7673], ["O", 0.2017, 0.8516, 0.9676], ["O", 0.7716, 0.7922, 0.7015], ["O", 0.4134, 0.7473, 0.7037], ["Dy", 0.3476, 0.4671, 0.6061], ["O", 0.6644, 0.8401, 0.9652], ["O", 0.3748, 0.213, 0.9147], ["O", 0.0449, 0.9012, 0.7739], ["O", 0.8141, 0.1576, 0.5811], ["O", 0.6201, 0.3751, 0.7807], ["O", 0.7825, 0.1609, 0.6752], ["O", 0.9928, 0.9956, 0.582], ["O", 0.6779, 0.348, 0.5784], ["Dy", 0.8236, 0.983, 0.6737], ["O", 0.4805, 0.4757, 0.9679], ["O", 0.4218, 0.602, 0.7568], ["Dy", 0.2617, 0.5498, 0.723], ["O", 0.5913, 0.9382, 0.8499], ["O", 0.3145, 0.3297, 0.6409], ["O", 0.7402, 0.378, 0.7164], ["Dy", 0.1864, 0.1605, 0.9393], ["O", 0.5845, 0.5788, 0.8335], ["Ba", 0.0895, 0.4464, 0.9337], ["O", 0.6774, 0.3269, 0.6354], ["O", 0.3469, 0.6684, 0.5797], ["Ba", 0.5221, 0.6231, 0.6669], ["O", 0.0273, 0.1942, 0.9162], ["O", 0.8177, 0.6722, 0.965], ["O", 0.9836, 0.497, 0.5811], ["O", 0.3369, 0.6491, 0.6308], ["O", 0.6675, 0.8733, 0.6391], ["Dy", 0.8706, 0.8287, 0.8065], ["Dy", 0.6906, 0.447, 0.8218], ["Dy", 0.8021, 0.5193, 0.6093], ["O", 0.3521, 0.1794, 0.581], ["O", 0.1969, 0.1426, 0.8604], ["Dy", 0.508, 0.8556, 0.6101], ["O", 0.8446, 0.2788, 0.801], ["O", 0.6582, 0.8325, 0.5809], ["O", 0.9987, 0.9951, 0.9659], ["O", 0.3381, 0.6585, 0.9661], ["O", 0.834, 0.1805, 0.9658], ["O", 0.7503, 0.6511, 0.6364], ["Ba", 0.1136, 0.6968, 0.7814], ["O", 0.8518, 0.8781, 0.8499], ["O", 0.5041, 0.0019, 0.5789], ["Dy", 0.5174, 0.1888, 0.9425], ["O", 0.9712, 0.0741, 0.8075], ["Dy", 0.771, 0.0609, 0.8191], ["Ba", 0.5488, 0.1643, 0.6758], ["O", 0.1727, 0.8415, 0.5809], ["Dy", 0.664, 0.1121, 0.877], ["Ba", 0.1807, 0.0299, 0.6179], ["O", 0.5001, 0.0239, 0.9114], ["Ba", 0.6254, 0.8703, 0.7413], ["Dy", 0.8384, 0.0274, 0.9396], ["Ba", 0.9413, 0.2559, 0.6203], ["Dy", 0.2109, 0.2272, 0.6791], ["O", 0.2756, 0.6687, 0.8124], ["O", 0.6183, 0.2821, 0.8555], ["Ba", 0.2405, 0.1517, 0.8127], ["O", 0.6775, 0.8416, 0.7933], ["O", 0.0105, 0.144, 0.7042], ["Ba", 0.8545, 0.5731, 0.6762], ["O", 0.5675, 0.6205, 0.9021], ["O", 0.426, 0.9869, 0.6327], ["Dy", 0.0233, 0.7655, 0.9412], ["O", 0.9786, 0.0383, 0.6426], ["O", 0.9004, 0.6302, 0.8125], ["O", 0.5023, 0.0099, 0.9682], ["O", 0.0004, 0.5457, 0.967], ["Dy", 0.4338, 0.6143, 0.8015], ["O", 0.2493, 0.053, 0.6878], ["Dy", 0.9804, 0.0676, 0.8775], ["Dy", 0.6179, 0.6412, 0.9439], ["Dy", 0.1626, 0.6635, 0.6021], ["Ba", 0.4442, 0.3748, 0.8755], ["Dy", 0.6444, 0.7768, 0.8679], ["O", 0.8803, 0.1877, 0.8577], ["Dy", 0.9082, 0.3002, 0.7078], ["O", 0.8363, 0.686, 0.5802], ["O", 0.7476, 0.9596, 0.8991], ["O", 0.3399, 0.1598, 0.9689], ["Dy", 0.5289, 0.1792, 0.6042], ["O", 0.0136, 0.6224, 0.6342], ["O", 0.1681, 0.3203, 0.9667], ["Ba", 0.0703, 0.4298, 0.8329], ["O", 0.1609, 0.3415, 0.5821], ["O", 0.6728, 0.3474, 0.9675], ["O", 0.515, 0.5026, 0.5802], ["O", 0.0834, 0.5143, 0.693], ["Ba", 0.2572, 0.9587, 0.883], ["O", 0.0336, 0.4518, 0.7494], ["Ba", 0.2536, 0.77, 0.6698], ["O", 0.0529, 0.9407, 0.9136], ["O", 0.2542, 0.3841, 0.8057], ["Dy", 0.7891, 0.3327, 0.7624]]}, "structure_after_r2scan": {"lattice_angstrom": [[9.228, 5.328, 0.0], [-9.228, 5.328, 0.0], [0.0, 0.0, 50.063]], "sites_fractional": [["Si", 0.9936, 0.4952, 0.5472], ["Si", 0.1669, 0.835, 0.5479], ["Si", 0.9977, 0.999, 0.5492], ["Si", 0.1627, 0.3328, 0.5486], ["Si", 0.3373, 0.6656, 0.5466], ["Si", 0.3354, 0.1693, 0.5482], ["Si", 0.5047, 0.5004, 0.5477], ["Si", 0.6652, 0.8326, 0.5473], ["Si", 0.5003, 0.9998, 0.5464], ["Si", 0.6673, 0.3343, 0.5459], ["Si", 0.8341, 0.6703, 0.5471], ["Si", 0.8277, 0.1627, 0.5489], ["C", 0.1659, 0.6648, 0.5361], ["C", 0.3328, 0.0008, 0.5352], ["C", 0.1656, 0.1667, 0.5366], ["C", 0.3335, 0.4972, 0.5354], ["C", 0.5001, 0.8333, 0.5344], ["C", 0.5001, 0.3334, 0.5345], ["C", 0.6672, 0.6679, 0.5347], ["C", 0.8325, 0.9992, 0.5356], ["C", 0.666, 0.1666, 0.5344], ["C", 0.8331, 0.5025, 0.5345], ["C", 0.0014, 0.8354, 0.5353], ["C", 0.9964, 0.3307, 0.5356], ["Si", 0.1663, 0.6661, 0.4975], ["Si", 0.333, 0.0003, 0.4973], ["Si", 0.1663, 0.1665, 0.4979], ["Si", 0.3333, 0.499, 0.4974], ["Si", 0.5003, 0.8334, 0.4969], ["Si", 0.4996, 0.3331, 0.4971], ["Si", 0.6667, 0.6669, 0.4971], ["Si", 0.8333, 0.9999, 0.4976], ["Si", 0.6667, 0.1665, 0.497], ["Si", 0.8334, 0.5006, 0.4969], ["Si", 0.0003, 0.834, 0.4974], ["Si", 0.9992, 0.3324, 0.4976], ["C", 0.1667, 0.5, 0.4846], ["C", 0.3333, 0.8333, 0.4846], ["C", 0.1667, 1.0, 0.4846], ["C", 0.3333, 0.3333, 0.4846], ["C", 0.5, 0.6667, 0.4846], ["C", 0.5, 0.1667, 0.4846], ["C", 0.6667, 0.5, 0.4846], ["C", 0.8333, 0.8333, 0.4846], ["C", 0.6667, 1.0, 0.4846], ["C", 0.8333, 0.3333, 0.4846], ["C", 0.0, 0.6667, 0.4846], ["C", 0.0, 0.1667, 0.4846], ["Si", 0.1667, 0.5, 0.4468], ["Si", 0.3333, 0.8333, 0.4468], ["Si", 0.1667, 1.0, 0.4468], ["Si", 0.3333, 0.3333, 0.4468], ["Si", 0.5, 0.6667, 0.4468], ["Si", 0.5, 0.1667, 0.4468], ["Si", 0.6667, 0.5, 0.4468], ["Si", 0.8333, 0.8333, 0.4468], ["Si", 0.6667, 1.0, 0.4468], ["Si", 0.8333, 0.3333, 0.4468], ["Si", 0.0, 0.6667, 0.4468], ["Si", 0.0, 0.1667, 0.4468], ["C", 0.1667, 0.6667, 0.4342], ["C", 0.3333, 0.0, 0.4342], ["C", 0.1667, 0.1667, 0.4342], ["C", 0.3333, 0.5, 0.4342], ["C", 0.5, 0.8333, 0.4342], ["C", 0.5, 0.3333, 0.4342], ["C", 0.6667, 0.6667, 0.4342], ["C", 0.8333, 0.0, 0.4342], ["C", 0.6667, 0.1667, 0.4342], ["C", 0.8333, 0.5, 0.4342], ["C", 0.0, 0.8333, 0.4342], ["C", 0.0, 0.3333, 0.4342], ["Si", 0.1667, 0.6667, 0.3965], ["Si", 0.3333, 0.0, 0.3965], ["Si", 0.1667, 0.1667, 0.3965], ["Si", 0.3333, 0.5, 0.3965], ["Si", 0.5, 0.8333, 0.3965], ["Si", 0.5, 0.3333, 0.3965], ["Si", 0.6667, 0.6667, 0.3965], ["Si", 0.8333, 0.0, 0.3965], ["Si", 0.6667, 0.1667, 0.3965], ["Si", 0.8333, 0.5, 0.3965], ["Si", 0.0, 0.8333, 0.3965], ["Si", 0.0, 0.3333, 0.3965], ["C", 1.0, 0.5, 0.384], ["C", 0.1667, 0.8333, 0.384], ["C", 0.0, 0.0, 0.384], ["C", 0.1667, 0.3333, 0.384], ["C", 0.3333, 0.6667, 0.384], ["C", 0.3333, 0.1667, 0.384], ["C", 0.5, 0.5, 0.384], ["C", 0.6667, 0.8333, 0.384], ["C", 0.5, 1.0, 0.384], ["C", 0.6667, 0.3333, 0.384], ["C", 0.8333, 0.6667, 0.384], ["C", 0.8333, 0.1667, 0.384], ["Si", 1.0, 0.5, 0.3462], ["Si", 0.1667, 0.8333, 0.3462], ["Si", 0.0, 0.0, 0.3462], ["Si", 0.1667, 0.3333, 0.3462], ["Si", 0.3333, 0.6667, 0.3462], ["Si", 0.3333, 0.1667, 0.3462], ["Si", 0.5, 0.5, 0.3462], ["Si", 0.6667, 0.8333, 0.3462], ["Si", 0.5, 1.0, 0.3462], ["Si", 0.6667, 0.3333, 0.3462], ["Si", 0.8333, 0.6667, 0.3462], ["Si", 0.8333, 0.1667, 0.3462], ["C", 0.1667, 0.6667, 0.3336], ["C", 0.3333, 0.0, 0.3336], ["C", 0.1667, 0.1667, 0.3336], ["C", 0.3333, 0.5, 0.3336], ["C", 0.5, 0.8333, 0.3336], ["C", 0.5, 0.3333, 0.3336], ["C", 0.6667, 0.6667, 0.3336], ["C", 0.8333, 0.0, 0.3336], ["C", 0.6667, 0.1667, 0.3336], ["C", 0.8333, 0.5, 0.3336], ["C", 0.0, 0.8333, 0.3336], ["C", 0.0, 0.3333, 0.3336], ["H", 0.1667, 0.6667, 0.3122], ["H", 0.3333, 0.0, 0.3122], ["H", 0.1667, 0.1667, 0.3122], ["H", 0.3333, 0.5, 0.3122], ["H", 0.5, 0.8333, 0.3122], ["H", 0.5, 0.3333, 0.3122], ["H", 0.6667, 0.6667, 0.3122], ["H", 0.8333, 0.0, 0.3122], ["H", 0.6667, 0.1667, 0.3122], ["H", 0.8333, 0.5, 0.3122], ["H", 0.0, 0.8333, 0.3122], ["H", 0.0, 0.3333, 0.3122], ["Si", 0.9993, 0.5099, 0.9987], ["Si", 0.1755, 0.8373, 0.0007], ["Si", 0.999, 0.9982, 0.9993], ["Si", 0.1664, 0.3297, 0.999], ["Si", 0.3318, 0.6603, 0.9998], ["Si", 0.3352, 0.1658, 0.0014], ["Si", 0.4933, 0.4922, 0.0004], ["Si", 0.6632, 0.8335, 0.9993], ["Si", 0.502, 0.0032, 0.0015], ["Si", 0.6688, 0.3379, 0.9996], ["Si", 0.8284, 0.6651, 0.9989], ["Si", 0.8337, 0.173, 0.9984], ["C", 0.1693, 0.6682, 0.0125], ["C", 0.3359, 0.0015, 0.014], ["C", 0.1651, 0.1637, 0.0124], ["C", 0.3304, 0.4959, 0.0128], ["C", 0.4983, 0.8321, 0.0121], ["C", 0.5006, 0.3324, 0.0133], ["C", 0.6632, 0.6661, 0.0115], ["C", 0.8324, 0.0014, 0.011], ["C", 0.6688, 0.1701, 0.0125], ["C", 0.8325, 0.5034, 0.0125], ["C", 0.0006, 0.8316, 0.011], ["C", 0.0013, 0.3386, 0.0107], ["Si", 0.1671, 0.6666, 0.0501], ["Si", 0.3337, 0.0001, 0.0509], ["Si", 0.1661, 0.1661, 0.0502], ["Si", 0.3323, 0.4989, 0.0503], ["Si", 0.4996, 0.8328, 0.0501], ["Si", 0.5003, 0.3331, 0.0505], ["Si", 0.666, 0.6664, 0.0499], ["Si", 0.833, 0.0004, 0.0496], ["Si", 0.6674, 0.1677, 0.0501], ["Si", 0.8331, 0.5006, 0.0501], ["Si", 1.0, 0.8326, 0.0498], ["Si", 0.0002, 0.3347, 0.0493], ["C", 0.1667, 0.5, 0.0628], ["C", 0.3333, 0.8333, 0.0628], ["C", 0.1667, 1.0, 0.0628], ["C", 0.3333, 0.3333, 0.0628], ["C", 0.5, 0.6667, 0.0628], ["C", 0.5, 0.1667, 0.0628], ["C", 0.6667, 0.5, 0.0628], ["C", 0.8333, 0.8333, 0.0628], ["C", 0.6667, 1.0, 0.0628], ["C", 0.8333, 0.3333, 0.0628], ["C", 0.0, 0.6667, 0.0628], ["C", 0.0, 0.1667, 0.0628], ["Si", 0.1667, 0.5, 0.1006], ["Si", 0.3333, 0.8333, 0.1006], ["Si", 0.1667, 1.0, 0.1006], ["Si", 0.3333, 0.3333, 0.1006], ["Si", 0.5, 0.6667, 0.1006], ["Si", 0.5, 0.1667, 0.1006], ["Si", 0.6667, 0.5, 0.1006], ["Si", 0.8333, 0.8333, 0.1006], ["Si", 0.6667, 1.0, 0.1006], ["Si", 0.8333, 0.3333, 0.1006], ["Si", 0.0, 0.6667, 0.1006], ["Si", 0.0, 0.1667, 0.1006], ["C", 0.1667, 0.6667, 0.1132], ["C", 0.3333, 0.0, 0.1132], ["C", 0.1667, 0.1667, 0.1132], ["C", 0.3333, 0.5, 0.1132], ["C", 0.5, 0.8333, 0.1132], ["C", 0.5, 0.3333, 0.1132], ["C", 0.6667, 0.6667, 0.1132], ["C", 0.8333, 0.0, 0.1132], ["C", 0.6667, 0.1667, 0.1132], ["C", 0.8333, 0.5, 0.1132], ["C", 0.0, 0.8333, 0.1132], ["C", 0.0, 0.3333, 0.1132], ["Si", 0.1667, 0.6667, 0.1509], ["Si", 0.3333, 0.0, 0.1509], ["Si", 0.1667, 0.1667, 0.1509], ["Si", 0.3333, 0.5, 0.1509], ["Si", 0.5, 0.8333, 0.1509], ["Si", 0.5, 0.3333, 0.1509], ["Si", 0.6667, 0.6667, 0.1509], ["Si", 0.8333, 0.0, 0.1509], ["Si", 0.6667, 0.1667, 0.1509], ["Si", 0.8333, 0.5, 0.1509], ["Si", 0.0, 0.8333, 0.1509], ["Si", 0.0, 0.3333, 0.1509], ["C", 1.0, 0.5, 0.1633], ["C", 0.1667, 0.8333, 0.1633], ["C", 0.0, 0.0, 0.1633], ["C", 0.1667, 0.3333, 0.1633], ["C", 0.3333, 0.6667, 0.1633], ["C", 0.3333, 0.1667, 0.1633], ["C", 0.5, 0.5, 0.1633], ["C", 0.6667, 0.8333, 0.1633], ["C", 0.5, 1.0, 0.1633], ["C", 0.6667, 0.3333, 0.1633], ["C", 0.8333, 0.6667, 0.1633], ["C", 0.8333, 0.1667, 0.1633], ["Si", 1.0, 0.5, 0.2012], ["Si", 0.1667, 0.8333, 0.2012], ["Si", 0.0, 0.0, 0.2012], ["Si", 0.1667, 0.3333, 0.2012], ["Si", 0.3333, 0.6667, 0.2012], ["Si", 0.3333, 0.1667, 0.2012], ["Si", 0.5, 0.5, 0.2012], ["Si", 0.6667, 0.8333, 0.2012], ["Si", 0.5, 1.0, 0.2012], ["Si", 0.6667, 0.3333, 0.2012], ["Si", 0.8333, 0.6667, 0.2012], ["Si", 0.8333, 0.1667, 0.2012], ["C", 0.1667, 0.6667, 0.2138], ["C", 0.3333, 0.0, 0.2138], ["C", 0.1667, 0.1667, 0.2138], ["C", 0.3333, 0.5, 0.2138], ["C", 0.5, 0.8333, 0.2138], ["C", 0.5, 0.3333, 0.2138], ["C", 0.6667, 0.6667, 0.2138], ["C", 0.8333, 0.0, 0.2138], ["C", 0.6667, 0.1667, 0.2138], ["C", 0.8333, 0.5, 0.2138], ["C", 0.0, 0.8333, 0.2138], ["C", 0.0, 0.3333, 0.2138], ["H", 0.1667, 0.6667, 0.2351], ["H", 0.3333, 0.0, 0.2351], ["H", 0.1667, 0.1667, 0.2351], ["H", 0.3333, 0.5, 0.2351], ["H", 0.5, 0.8333, 0.2351], ["H", 0.5, 0.3333, 0.2351], ["H", 0.6667, 0.6667, 0.2351], ["H", 0.8333, 0.0, 0.2351], ["H", 0.6667, 0.1667, 0.2351], ["H", 0.8333, 0.5, 0.2351], ["H", 0.0, 0.8333, 0.2351], ["H", 0.0, 0.3333, 0.2351], ["O", 0.7691, 0.114, 0.7434], ["Dy", 0.8091, 0.8291, 0.6082], ["Dy", 0.3716, 0.8271, 0.9425], ["O", 0.1791, 0.7248, 0.9171], ["Ba", 0.0262, 0.8911, 0.7222], ["Ba", 0.504, 0.381, 0.741], ["O", 0.3304, 0.3854, 0.7035], ["Ba", 0.0302, 0.1765, 0.7642], ["O", 0.2015, 0.8506, 0.9676], ["O", 0.7687, 0.7788, 0.7005], ["O", 0.4013, 0.7166, 0.7035], ["Dy", 0.345, 0.4534, 0.6058], ["O", 0.6574, 0.8316, 0.9653], ["O", 0.3637, 0.187, 0.9143], ["O", 0.043, 0.8676, 0.7738], ["O", 0.8134, 0.1544, 0.5811], ["O", 0.5903, 0.3026, 0.7821], ["O", 0.7749, 0.1424, 0.6754], ["O", 0.9898, 0.9907, 0.5821], ["O", 0.6731, 0.3394, 0.5785], ["Dy", 0.8204, 0.968, 0.6731], ["O", 0.4807, 0.476, 0.968], ["O", 0.4217, 0.5692, 0.7545], ["Dy", 0.253, 0.5165, 0.7223], ["O", 0.5767, 0.9061, 0.851], ["O", 0.3193, 0.3147, 0.6404], ["O", 0.7264, 0.3465, 0.7184], ["Dy", 0.18, 0.1471, 0.9397], ["O", 0.5623, 0.5162, 0.8305], ["Ba", 0.0891, 0.4368, 0.9349], ["O", 0.6767, 0.3183, 0.636], ["O", 0.3479, 0.6648, 0.5797], ["Ba", 0.5211, 0.6027, 0.6661], ["O", 0.018, 0.177, 0.9155], ["O", 0.817, 0.6697, 0.9653], ["O", 0.9801, 0.4912, 0.5806], ["O", 0.3377, 0.6361, 0.6307], ["O", 0.67, 0.8656, 0.6381], ["Dy", 0.8626, 0.7912, 0.8062], ["Dy", 0.6735, 0.3955, 0.821], ["Dy", 0.8035, 0.5102, 0.6083], ["O", 0.3487, 0.1767, 0.5812], ["O", 0.1851, 0.1312, 0.8583], ["Dy", 0.5052, 0.8464, 0.6097], ["O", 0.832, 0.23, 0.8013], ["O", 0.656, 0.8272, 0.5804], ["O", 0.994, 0.9903, 0.966], ["O", 0.3319, 0.6495, 0.9668], ["O", 0.8328, 0.1782, 0.9656], ["O", 0.753, 0.6423, 0.6355], ["Ba", 0.1028, 0.6456, 0.7834], ["O", 0.837, 0.8439, 0.8494], ["O", 0.5027, 0.9982, 0.5792], ["Dy", 0.5167, 0.1822, 0.9432], ["O", 0.9665, 0.0408, 0.8075], ["Dy", 0.7599, 0.016, 0.8199], ["Ba", 0.5344, 0.1322, 0.6751], ["O", 0.1692, 0.8333, 0.581], ["Dy", 0.658, 0.0861, 0.8771], ["Ba", 0.1757, 0.0167, 0.6169], ["O", 0.5098, 0.0144, 0.9127], ["Ba", 0.6183, 0.8295, 0.7391], ["Dy", 0.8314, 0.0178, 0.941], ["Ba", 0.9419, 0.2505, 0.6199], ["Dy", 0.1941, 0.1979, 0.677], ["O", 0.2649, 0.5986, 0.8127], ["O", 0.6027, 0.2414, 0.8564], ["Ba", 0.2398, 0.1008, 0.8106], ["O", 0.6704, 0.7979, 0.7934], ["O", 0.0025, 0.1218, 0.7053], ["Ba", 0.836, 0.5296, 0.6743], ["O", 0.5565, 0.5907, 0.9019], ["O", 0.4188, 0.9731, 0.6324], ["Dy", 0.0221, 0.7506, 0.9421], ["O", 0.9967, 0.0485, 0.6461], ["O", 0.8746, 0.5832, 0.8083], ["O", 0.5013, 0.0079, 0.9687], ["O", 0.0004, 0.544, 0.9667], ["Dy", 0.4323, 0.5637, 0.7988], ["O", 0.2425, 0.0334, 0.6888], ["Dy", 0.9735, 0.0336, 0.8792], ["Dy", 0.6197, 0.6352, 0.9437], ["Dy", 0.1613, 0.6537, 0.601], ["Ba", 0.4363, 0.3497, 0.875], ["Dy", 0.6353, 0.754, 0.8699], ["O", 0.868, 0.145, 0.8579], ["Dy", 0.8969, 0.2738, 0.7088], ["O", 0.8349, 0.6787, 0.5799], ["O", 0.7402, 0.9233, 0.9002], ["O", 0.3401, 0.158, 0.9689], ["Dy", 0.5235, 0.173, 0.6043], ["O", 0.0119, 0.5998, 0.634], ["O", 0.1676, 0.3128, 0.9665], ["Ba", 0.0797, 0.3417, 0.8296], ["O", 0.1582, 0.3396, 0.5819], ["O", 0.6719, 0.3466, 0.9673], ["O", 0.5161, 0.5015, 0.5803], ["O", 0.0708, 0.4882, 0.6935], ["Ba", 0.2645, 0.9505, 0.8851], ["O", 0.0226, 0.4117, 0.7503], ["Ba", 0.2402, 0.7368, 0.6688], ["O", 0.051, 0.9263, 0.9132], ["O", 0.2654, 0.3263, 0.7951], ["Dy", 0.7768, 0.292, 0.7636]]}, "definitions": "The barrier for holes is the channel's valence edge less the insulator's, and that for electrons is the insulator's conduction edge less the channel's. By our own rule, the glass's valence edge passes over one filled level for every 20 anions, which in oxides usually puts it 0.2 to 0.7 eV under the highest, and with nitrogen can put it further. Its conduction edge passes over up to as many empty levels that are spread over fewer than ten atoms.", "run_times": ["r²SCAN and HSE06 on the channel's crystal in our DFT code (8 atoms): 8 s on 16 vCPUs (Intel Xeon).", "melt, quench and vibrations of the glass with PET-MAD, 6 runs (92 atoms): 1,595 to 1,650 s each on 4 vCPUs (AMD EPYC).", "r²SCAN relaxation of the glass in our DFT code, 6 runs (92 atoms): 220 to 432 s each on 16 vCPUs (Intel Xeon).", "levels of the glass in our DFT code, once with HSE06 and twice with dielectric-dependent PBE0, 6 runs (92 atoms): 389 to 775 s each on 16 vCPUs (Intel Xeon).", "melt and quench of the insulator on the channel with PET-MAD, 10 runs (272 atoms): 1,109 to 1,597 s each on 16 vCPUs (AMD EPYC).", "r²SCAN relaxation of the stack in our DFT code, 10 runs (368 atoms): 346 to 741 s each on 16 vCPUs (Intel Xeon)."]}